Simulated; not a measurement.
{"formula": "RbLiWS4", "space_group": "P2_1/m", "property": "relaxed structure and formation energy", "method": {"name": "r²SCAN+rVV10", "program": "dft"}, "notes": ["The values with spin–orbit coupling rest on a further run, with no atom moved. All the others leave it out.", "The hull is built from a list of measured and predicted phases of these elements, in the same method. Most of those were relaxed by a learned potential and then loosely by DFT, which in a few left the potential's cell as it was.", "In our tests the cohesive energies of 22 transition metals missed by 0.4 eV per atom on average, and a compound carries its elements' errors in proportion.", "A label such as S1 counts that element's sites, in the structure's order.", "The formation energy is relative to bcc Rb, bcc Li, bcc W and orthorhombic S₈.", "Our list of phases has no other structure of this formula, so none was compared.", "The gap in r²SCAN+rVV10 is typically 20 to 30% too narrow, by our tests."], "values": {"formation_energy_eV_per_atom": -1.042, "energy_above_hull_meV_per_atom": 62, "cohesive_energy_eV_per_atom": 4.35, "band_gap_eV": 1.81, "gap_is_direct": false, "least_direct_gap_eV": 1.85, "density_g_per_cm3": 3.62, "volume_Å3_per_atom": 26.53, "magnetic_order": "none", "formation_energy_with_spin_orbit_eV_per_atom": -1.034, "band_gap_with_spin_orbit_eV": 1.8, "least_direct_gap_with_spin_orbit_eV": 1.84, "dimensions_of_bonding": 3, "is_polar": false, "nearest_neighbours_Å": {"W–S": 2.18, "Li–S": 2.45, "Rb–S": 3.31}, "neighbours": {"Rb": "11 S at 3.31 to 4.07 Å and 1 W at 3.88 Å", "Li": "4 S (1 at 2.45, 2 at 2.50 and 1 at 2.51 Å) [LiS₄, with angles of 90, 92, 102 and 132°]", "W": "4 S (1 at 2.18, 2 at 2.19 and 1 at 2.21 Å) [WS₄ tetrahedron]", "S1": "1 W at 2.21 Å, 1 Li at 2.51 Å and 4 Rb (1 at 3.44, 2 at 3.58 and 1 at 3.65 Å)", "S2": "1 W at 2.18 Å, 1 Li at 2.45 Å and 1 Rb at 3.31 Å", "S3": "1 W at 2.19 Å, 1 Li at 2.50 Å and 3 Rb (1 at 3.55, 1 at 3.82 and 1 at 4.07 Å)"}, "shortest_distances_of_other_pairs_Å": {"Li–W": 3.0}, "lowest_mixture_of_other_formulas": [{"formula": "Rb2WS4", "space_group": "Pnma", "share_of_atoms": 0.5, "formation_energy_eV_per_atom": -1.167, "structure_is_from": "the Materials Project"}, {"formula": "Li2S", "space_group": "Fm-3m", "share_of_atoms": 0.214, "formation_energy_eV_per_atom": -1.511, "structure_is_from": "the Materials Project"}, {"formula": "WS2", "space_group": "P6_3/mmc", "share_of_atoms": 0.214, "formation_energy_eV_per_atom": -0.916, "structure_is_from": "the Materials Project"}, {"formula": "S", "share_of_atoms": 0.071}], "energy_above_that_mixture_meV_per_atom": 62}, "structure": {"cell": {"a": 5.948, "b": 7.147, "c": 9.2, "beta": 108.26}, "sites": [["Rb", "2e", 0.2015, 0.25, 0.3942], ["Li", "2e", 0.1893, 0.25, 0.8479], ["W", "2e", 0.6646, 0.25, 0.7992], ["S", "2e", 0.8295, 0.25, 0.6144], ["S", "2e", 0.9455, 0.25, 1.0184], ["S", "4f", 0.4388, 0.0035, 0.7808]], "relaxed_in": "r²SCAN+rVV10", "before_relaxation": {"source": "a calculated one from the Alexandria database", "space_group": "P2_1/m", "cell": {"a": 6.027, "b": 7.672, "c": 9.516, "beta": 106.74}, "sites": [["Rb", "2e", 0.2047, 0.25, 0.375], ["Li", "2e", 0.1816, 0.25, 0.8183], ["W", "2e", 0.6675, 0.25, 0.7879], ["S", "2e", 0.8257, 0.25, 0.6033], ["S", "2e", 0.9502, 0.25, 0.9937], ["S", "4f", 0.4459, 0.0184, 0.7765]]}}, "notes_on_the_results": {"notes": ["DFT reaches this structure both by itself and after a learned potential has taken the relaxation's first steps. No distortion of lower symmetry was looked for, except any that an order of spins or orbitals brings, so the crystal may be unstable against one.", "Through its 4 S, Li shares edges with 2 W. Through its 4 S, W shares edges with 2 Li. That count leaves out Rb.", "No moments survive from a start with parallel spins.", "The band gap is indirect, from the zone-boundary point k = (0.5, 0, −0.5) to the zone-boundary point k = (0, 0, 0.5). The least direct gap lies at the zone-boundary point k = (0, 0, 0.5). Here k is in the reciprocal axes of the conventional cell."], "on_the_method": {"known_error": "On compounds with a large volume per atom in our tests, it missed measured formation enthalpies by 0.06 eV per atom and volumes by 1.7% on average. Its competing phases and elements may have used any of our builds. Put on one zero, their energies agreed within 0.13 meV per atom in nine of ten, but about one magnetic run in fifty ended in another state."}}, "run_times": {"relaxation_and_ground_state": ["The learned potential PET-MAD, first guess at the structure, which DFT may not use (14 atoms): 14 s on 4 vCPUs (Intel Xeon).", "r²SCAN+rVV10 single point, 3 runs (14 atoms, 24 k-points): from 11 s to 22 s (spin-polarised) on 4 vCPUs (Intel Xeon), summing to 54 s.", "r²SCAN+rVV10 single point (14 atoms, 120 k-points): 5 s on 16 vCPUs (AMD EPYC).", "r²SCAN+rVV10 relaxation, 3 runs (14 atoms): from 5 s (24 k-points, 7 steps) to 12 s (16 k-points, 6 steps) on 16 vCPUs, summing to 23 s.", "r²SCAN+rVV10 single point with band energies (14 atoms, 24 k-points, bands at 75 k-points): 9 s on 16 vCPUs (Intel Xeon).", "r²SCAN+rVV10 single point with band energies (14 atoms, 24 k-points, bands at 10 k-points): 16 s on 4 vCPUs (Intel Xeon).", "r²SCAN+rVV10+SOC single point with band energies (14 atoms, 24 k-points, bands at 11 k-points): 6 s on 16 vCPUs (AMD EPYC).", "Together these used 17 vCPU-minutes."]}}